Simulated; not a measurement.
{"formula": "Ca2CuSn2", "space_group": "C2/m", "property": "plasma frequency and Fermi velocity", "method": {"name": "r²SCAN", "program": "The DFT code and BoltzTraP2 26.3.1", "known_error": "In our tests on 28 metals, its plasma frequencies missed the measured ones by 13% in the median and were mostly too high, most of all in the magnets Fe and FeSn, at 1.7 and 2.6 times the measured."}, "notes": ["BoltzTraP2 interpolated the bands from 642 irreducible k-points. The sums over the Fermi surface are at 300 K, without spin–orbit coupling. The plasma frequency is Drude's, unscreened. All electrons are taken to have one mean free path λ, which isn't calculated. Correlations that make electrons heavier are left out."], "values": {"plasma_frequency_eV": 3.28, "rms_fermi_velocity_1e5_m_per_s": 5.79, "resistivity_times_mean_free_path_1e-16_ohm_m2": 27.4, "lowest_plasma_frequency_eV": 2.72, "highest_plasma_frequency_eV": 3.94, "resistivity_times_mean_free_path_along_best_axis_1e-16_ohm_m2": 18.9, "resistivity_times_mean_free_path_along_worst_axis_1e-16_ohm_m2": 39.6}, "structure": {"cell": {"a": 11.152, "b": 4.603, "c": 11.147, "beta": 117.8}, "sites": [["Ca", "4i", 0.0121, 0, 0.3348], ["Ca", "4i", 0.1853, 0, 0.1082], ["Cu", "4i", 0.2782, 0, 0.6508], ["Sn", "4i", 0.3486, 0, 0.4371], ["Sn", "4i", 0.4837, 0, 0.1227]], "relaxed_in": "r²SCAN", "starting_structure": "a calculated one from the Alexandria database"}, "ground_state": {"method": "r²SCAN", "program": "dft", "energy_above_hull_meV_per_atom": 3, "magnetic_order": "none"}, "notes_on_the_results": {"notes": ["The plasma frequency is 3.94 eV along b, 3.04 at 11° from the normal to the bc plane and 2.72 at 11° from c, with a root mean square of 3.28. On their own k-mesh, these sums have 0.31 states per eV and atom at the Fermi level.", "The resistivity times λ is 18.9 × 10⁻¹⁶ Ω m² along b, 31.9 at 2° from the normal to the bc plane and 39.6 at 2° from c, with a harmonic mean of 27.4."]}, "run_times": {"this_property": ["r²SCAN single point with band energies, 5 runs (10 atoms, 200 k-points): from 15 s (bands at 86 k-points) to 27 s (bands at 642 k-points) on 16 vCPUs (AMD EPYC), summing to 1.9 min.", "BoltzTraP2, band interpolation and Boltzmann transport, 3 runs (10 atoms, 4 bands): from 3 s (86 irreducible k-points) to 5 s (642 irreducible k-points) on 4 vCPUs (AMD EPYC), summing to 12 s.", "Together these used 32 vCPU-minutes."]}}